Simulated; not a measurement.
{"formula": "SrMg8Ir4", "space_group": "I4/mmm", "property": "magnetic moments under pressure", "method": {"name": "r²SCAN, from cells of slightly less and more volume with the shape and atoms relaxed, at 0 K", "program": "dft", "known_error": "In our tests of r²SCAN on three strongly magnetic metals, the net moment's fall with pressure was within 12% of the measured one in two of them, but three times too small in YFe₂, and in 29 crystals whose d ln m/d ln V was 1 or more, another meta-GGA found no magnetic order in half, and typically differed by a factor of two in the rest."}, "notes": ["The values leave out spin–orbit coupling."], "caution": "Some of these results are doubtful; see the notes after them.", "values": {"log_moment_slope_with_log_volume": null, "hydrostatic_bulk_modulus_GPa": null}, "structure": {"cell": {"a": 9.252, "c": 5.665}, "sites": [["Sr", "2a", 0, 0, 0], ["Mg", "8i", 0.3319, 0, 0], ["Mg", "8j", 0.2715, 0.5, 0], ["Ir", "8f", 0.25, 0.25, 0.25]], "relaxed_in": "r²SCAN", "starting_structure": "a calculated one from the Alexandria database"}, "ground_state": {"method": "r²SCAN", "program": "dft", "energy_above_hull_meV_per_atom": 36, "magnetic_order": "antiferromagnetic", "kind_of_order_is_decided_in_this_method": false}, "notes_on_the_results": {"notes": ["Under pressure the cell's shape doesn't follow smoothly, so the numbers that follow may be far off, and don't count as results. With 2% less and more volume (steps of 0.02 in ln V), and the shape and atoms relaxed, in the same magnetic order, the pressure changes by +1.87 and −1.73 GPa, which is a bulk modulus of 89.9 GPa. Each 1% of volume changes a by 0.45% and c by 0.10%. The integral of the spin density's size, which is 0.06 μB per atom, changes by −31.99% when squeezed and by +27.98% when stretched, so d ln m/d ln V is 14.99.", "The remaining notes are on the crystal's structure and ground state.", "The magnetic order is undecided, since the lowest states are too close to rank with confidence. Only some starts reach its moments, and DFT often gives such a metal moments that the real one lacks, so this one's may not be real.", "Spin–orbit coupling takes the ground state's largest spin moment from 0.20 to 0.10 μB."]}, "run_times": {"this_property": ["r²SCAN relaxation in a fixed cell, 8 runs (13 atoms, 360 k-points, spin-polarised): from 13 s (1 step) to 70 s (3 steps) on 16 vCPUs, summing to 5.6 min."]}}